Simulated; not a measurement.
{"material": "amorphous Hf₀.₉Sc₀.₁O₁.₉₅ on GaP", "family": "amorphous insulators on silicon, germanium and other cubic channels", "design": {"channel": "GaP", "host": "Hf", "guest": "Sc", "share": 0.1, "nitrogen": 0}, "what": "one periodic stack of amorphous Hf₀.₉Sc₀.₁O₁.₉₅ and GaP(001), with two interfaces", "formula": "Ga48Hf36Sc4O90P40", "method": "A stack is periodic, with two abrupt interfaces on GaP(001), and has no native oxide, interlayer, hydrogen or fixed charge. Both of the channel's faces end in Ga. The insulator has just enough extra anions to take the electrons of the faces' cut bonds. The insulator was melted and quenched between the faces by the learned potential PET-MAD, with every mass set to 25 u, under restraints that keep the channel whole, its back bonds free of anions, the anions apart and the film unpolarised. Then r²SCAN relaxed it for up to about eight steps at one k-point, with the channel's inner planes held, and lined up the two sides by the potentials at their atoms. The insulator's edges are medians over 6 cells of the glass alone, which PET-MAD quenched and r²SCAN relaxed. They are from PBE0 with 1/ε∞ of exact exchange, in one snapshot of PET-MAD's zero-point and 300 K vibrations. The channel's edges are HSE06's at r²SCAN's lattice, with the valence edge raised as spin–orbit coupling raises r²SCAN's. The code is our DFT code, but for the channel's lattice and spin–orbit shift and the glass's ε∞, which are VASP's.", "check_against_measurements": {"summary": "This method failed its check, against internal photoemission from one group on 12 channels and photoemission from seven groups on silicon. Between channels, a change in the insulator's conduction edge over the channel's valence edge was 0.68 eV off (root mean square), where 0.5 was allowed and predicting no change gives 0.70. A change of insulator was 0.69 eV off for electrons, against 0.64, and 0.87 for holes, against 0.92. Without silica, both were about twice as far off as predicting no change. Against internal photoemission, the conduction edges of insulators other than silica lay 0.5 eV too low on silicon, on average, and 0.5 eV too high on germanium. Barriers for holes were 0.7 eV too high on average, and Al₂O₃'s and HfO₂'s on silicon 0.9 to 2.3 eV too high. Nine of the alloy channels weren't compared, SiGe among them. The channel's gap, which the barrier for electrons subtracts, is unchecked, as are the density, the permittivity and the bonds.", "properties": {}}, "caveats": ["The potential feels no long-range field, and it sets where the ions near the interface end up, and so the interface's dipole. Melting eight pairs again in r²SCAN moved their mean barriers by up to 0.7 eV, and the standard errors leave that out.", "A stack has a gap if r²SCAN gives it over 0.3 eV at its one k-point. The others are averaged in, and the mean is unsound if they are the majority.", "By our own rule, a cell is partly crystallised if its cations' strongest Bragg peak is over half a perfect crystal's. Glassy ones have 0.15 to 0.4 of it, and some lie between.", "The hybrid's gaps of these glasses can miss those of real films by about 2 eV either way. Silica's is 9.9 eV against a measured 8.9 (Afanas'ev and Stesmans, 2000)."], "this_stack": {"electron_barrier_ev": 1.41, "hole_barrier_ev": 2.414, "r2scan_gap_at_one_k_point_ev": 2.094}, "mean_of_all_stacks": {"electron_barrier_ev": 1.496, "hole_barrier_ev": 2.329, "percent_with_a_gap": 100.0}, "partly_crystallised": false, "strongest_bragg_peak_of_the_cations": 0.216, "mean_atom_of_the_channel_faces": {"bonds_to_insulator_anions": 2.062, "bonds_to_insulator_cations": 0.0, "bonds_along_the_face": 0.0, "share_with_under_four_bonds": 0.062}, "largest_force_left_ev_angstrom": 0.111, "quench_ps": 13.8, "structure_from_learned_potential": {"lattice_angstrom": [[10.9, 0.0, 0.0], [0.0, 10.9, 0.0], [0.0, 0.0, 29.731]], "sites_fractional": [["Ga", 0.9793, 0.9988, 0.4601], ["Ga", 0.2777, 0.2463, 0.4549], ["Ga", 0.0211, 0.4998, 0.4595], ["Ga", 0.2591, 0.7805, 0.4598], ["Ga", 0.505, 0.987, 0.4548], ["Ga", 0.7917, 0.291, 0.4626], ["Ga", 0.4655, 0.494, 0.4592], ["Ga", 0.7977, 0.7335, 0.4805], ["P", 0.1284, 0.3624, 0.4134], ["P", 0.3893, 0.1205, 0.4078], ["P", 0.1162, 0.8827, 0.4132], ["P", 0.3666, 0.6357, 0.413], ["P", 0.6272, 0.3855, 0.4209], ["P", 0.8724, 0.1355, 0.4123], ["P", 0.6395, 0.857, 0.4183], ["P", 0.8874, 0.6276, 0.417], ["Ga", 0.0011, 0.2496, 0.3656], ["Ga", 0.2496, 0.0016, 0.3661], ["Ga", 0.0003, 0.7516, 0.3671], ["Ga", 0.2471, 0.4993, 0.3677], ["Ga", 0.5097, 0.2568, 0.3671], ["Ga", 0.7452, 0.9962, 0.3694], ["Ga", 0.505, 0.7547, 0.3685], ["Ga", 0.7525, 0.5064, 0.3702], ["P", 0.125, 0.125, 0.3208], ["P", 0.375, 0.375, 0.3208], ["P", 0.125, 0.625, 0.3208], ["P", 0.375, 0.875, 0.3208], ["P", 0.625, 0.125, 0.3208], ["P", 0.875, 0.375, 0.3208], ["P", 0.625, 0.625, 0.3208], ["P", 0.875, 0.875, 0.3208], ["Ga", 0.0, 0.0, 0.275], ["Ga", 0.25, 0.25, 0.275], ["Ga", 0.0, 0.5, 0.275], ["Ga", 0.25, 0.75, 0.275], ["Ga", 0.5, 0.0, 0.275], ["Ga", 0.75, 0.25, 0.275], ["Ga", 0.5, 0.5, 0.275], ["Ga", 0.75, 0.75, 0.275], ["P", 0.125, 0.375, 0.2291], ["P", 0.375, 0.125, 0.2291], ["P", 0.125, 0.875, 0.2291], ["P", 0.375, 0.625, 0.2291], ["P", 0.625, 0.375, 0.2291], ["P", 0.875, 0.125, 0.2291], ["P", 0.625, 0.875, 0.2291], ["P", 0.875, 0.625, 0.2291], ["Ga", 0.0, 0.25, 0.1833], ["Ga", 0.25, 0.0, 0.1833], ["Ga", 0.0, 0.75, 0.1833], ["Ga", 0.25, 0.5, 0.1833], ["Ga", 0.5, 0.25, 0.1833], ["Ga", 0.75, 0.0, 0.1833], ["Ga", 0.5, 0.75, 0.1833], ["Ga", 0.75, 0.5, 0.1833], ["P", 0.125, 0.125, 0.1375], ["P", 0.375, 0.375, 0.1375], ["P", 0.125, 0.625, 0.1375], ["P", 0.375, 0.875, 0.1375], ["P", 0.625, 0.125, 0.1375], ["P", 0.875, 0.375, 0.1375], ["P", 0.625, 0.625, 0.1375], ["P", 0.875, 0.875, 0.1375], ["Ga", 0.0031, 0.996, 0.0913], ["Ga", 0.2452, 0.2534, 0.0898], ["Ga", 0.004, 0.4917, 0.0899], ["Ga", 0.2531, 0.7521, 0.0923], ["Ga", 0.4964, 0.0024, 0.0925], ["Ga", 0.7528, 0.2525, 0.0908], ["Ga", 0.4995, 0.5013, 0.0944], ["Ga", 0.7563, 0.7491, 0.0922], ["P", 0.1156, 0.3606, 0.0387], ["P", 0.3752, 0.1307, 0.0442], ["P", 0.1321, 0.8744, 0.0448], ["P", 0.3826, 0.6285, 0.0479], ["P", 0.6288, 0.3898, 0.049], ["P", 0.879, 0.119, 0.045], ["P", 0.6272, 0.8786, 0.0498], ["P", 0.8858, 0.626, 0.0464], ["Ga", 0.9948, 0.1961, 0.9846], ["Ga", 0.2423, 0.0126, 0.9997], ["Ga", 0.0272, 0.7294, 0.0005], ["Ga", 0.2472, 0.5054, 0.0075], ["Ga", 0.5179, 0.2521, 0.0057], ["Ga", 0.7266, 0.019, 0.003], ["Ga", 0.5316, 0.7331, 0.0047], ["Ga", 0.7506, 0.5194, 0.0004], ["O", 0.8616, 0.0982, 0.8261], ["O", 0.8113, 0.8368, 0.776], ["O", 0.3564, 0.9954, 0.8628], ["Hf", 0.2419, 0.3189, 0.8277], ["Sc", 0.2575, 0.4743, 0.5317], ["Hf", 0.5284, 0.9644, 0.7242], ["Hf", 0.6569, 0.814, 0.8086], ["O", 0.3482, 0.9606, 0.7236], ["O", 0.4139, 0.4022, 0.7252], ["O", 0.9204, 0.6853, 0.5248], ["Sc", 0.9641, 0.9573, 0.7981], ["Hf", 0.775, 0.5291, 0.8487], ["O", 0.2293, 0.6189, 0.5806], ["Hf", 0.968, 0.3845, 0.7477], ["O", 0.3503, 0.8419, 0.6328], ["O", 0.2606, 0.4458, 0.8792], ["O", 0.3017, 0.1949, 0.6845], ["Hf", 0.753, 0.0271, 0.5358], ["Hf", 0.5926, 0.3548, 0.728], ["O", 0.9132, 0.0489, 0.5694], ["O", 0.8737, 0.036, 0.7441], ["O", 0.1, 0.2823, 0.7809], ["O", 0.1239, 0.9899, 0.7646], ["O", 0.3367, 0.4842, 0.9559], ["O", 0.8101, 0.8689, 0.8686], ["Hf", 0.5577, 0.5865, 0.5615], ["O", 0.5852, 0.2485, 0.7858], ["O", 0.8851, 0.1845, 0.9357], ["O", 0.5735, 0.828, 0.8711], ["O", 0.1445, 0.6197, 0.9759], ["O", 0.7873, 0.2299, 0.6521], ["O", 0.65, 0.5226, 0.7241], ["Hf", 0.3807, 0.3516, 0.6533], ["O", 0.8791, 0.3464, 0.5813], ["Hf", 0.8428, 0.8719, 0.7092], ["Hf", 0.0246, 0.9916, 0.6204], ["O", 0.1744, 0.1988, 0.872], ["O", 0.668, 0.6328, 0.8167], ["O", 0.5047, 0.0218, 0.6534], ["O", 0.0548, 0.1926, 0.6097], ["O", 0.0111, 0.804, 0.7102], ["O", 0.1284, 0.5748, 0.5001], ["Hf", 0.5177, 0.8665, 0.5986], ["Hf", 0.987, 0.7785, 0.8855], ["O", 0.7552, 0.9469, 0.9473], ["Hf", 0.949, 0.3012, 0.6463], ["O", 0.1268, 0.102, 0.964], ["O", 0.8422, 0.9107, 0.4915], ["O", 0.9285, 0.4574, 0.6815], ["Hf", 0.6966, 0.7866, 0.9214], ["Sc", 0.68, 0.3342, 0.6042], ["Hf", 0.2775, 0.5497, 0.7289], ["O", 0.7983, 0.31, 0.7528], ["O", 0.5206, 0.762, 0.5476], ["O", 0.0839, 0.0804, 0.5019], ["O", 0.5182, 0.8214, 0.9521], ["O", 0.0648, 0.5508, 0.7359], ["O", 0.7063, 0.6113, 0.5157], ["O", 0.9572, 0.7911, 0.9506], ["O", 0.7119, 0.5169, 0.5961], ["Hf", 0.8522, 0.525, 0.5529], ["Sc", 0.4666, 0.1418, 0.8233], ["O", 0.1888, 0.6915, 0.6784], ["O", 0.3742, 0.2191, 0.6037], ["Hf", 0.4431, 0.4378, 0.9008], ["O", 0.6488, 0.1599, 0.9829], ["O", 0.4011, 0.6435, 0.8946], ["O", 0.0708, 0.6079, 0.8722], ["Hf", 0.1917, 0.0387, 0.8974], ["O", 0.2243, 0.7167, 0.7664], ["Hf", 0.2528, 0.9969, 0.5256], ["O", 0.8037, 0.4072, 0.9606], ["Hf", 0.1935, 0.8513, 0.72], ["Hf", 0.6953, 0.0658, 0.6459], ["Hf", 0.7449, 0.1416, 0.7742], ["O", 0.4147, 0.0063, 0.5692], ["O", 0.8201, 0.6519, 0.8935], ["O", 0.1353, 0.3364, 0.5367], ["O", 0.5641, 0.3533, 0.5506], ["O", 0.5927, 0.0032, 0.7913], ["O", 0.6625, 0.6507, 0.9739], ["Hf", 0.3205, 0.0499, 0.637], ["Hf", 0.6994, 0.284, 0.9297], ["O", 0.4252, 0.496, 0.6081], ["O", 0.2057, 0.7938, 0.899], ["O", 0.1535, 0.007, 0.6746], ["O", 0.8207, 0.1897, 0.5116], ["O", 0.3135, 0.9652, 0.9467], ["O", 0.9263, 0.4956, 0.8069], ["Hf", 0.182, 0.1501, 0.7353], ["O", 0.3275, 0.1598, 0.5082], ["O", 0.3664, 0.9081, 0.479], ["O", 0.6452, 0.1523, 0.5863], ["O", 0.5457, 0.6923, 0.6296], ["O", 0.5851, 0.0707, 0.503], ["O", 0.0166, 0.7816, 0.8162], ["O", 0.3178, 0.1838, 0.7856], ["O", 0.025, 0.9712, 0.8781], ["Hf", 0.0875, 0.6181, 0.8014], ["O", 0.3492, 0.3812, 0.4786], ["O", 0.1905, 0.0079, 0.588], ["O", 0.0324, 0.8105, 0.6114], ["O", 0.6915, 0.9314, 0.5918], ["O", 0.5664, 0.3265, 0.6613], ["O", 0.867, 0.9923, 0.6576], ["O", 0.4204, 0.6417, 0.7006], ["Hf", 0.998, 0.2233, 0.544], ["O", 0.2453, 0.4725, 0.6674], ["Hf", 0.3964, 0.8403, 0.9008], ["Hf", 0.0812, 0.7077, 0.5573], ["Hf", 0.4835, 0.1891, 0.5473], ["O", 0.431, 0.5591, 0.5152], ["O", 0.6452, 0.1139, 0.7137], ["Hf", 0.6107, 0.678, 0.6949], ["O", 0.0365, 0.2458, 0.7035], ["O", 0.8149, 0.6931, 0.6834], ["O", 0.519, 0.3255, 0.9481], ["O", 0.661, 0.8786, 0.6846], ["O", 0.683, 0.1493, 0.8836], ["O", 0.2334, 0.4895, 0.7935], ["O", 0.978, 0.579, 0.6019], ["O", 0.6483, 0.4272, 0.8828], ["Hf", 0.3362, 0.6518, 0.6357], ["Hf", 0.8345, 0.0509, 0.8912], ["O", 0.8983, 0.4123, 0.4937], ["Hf", 0.2232, 0.6046, 0.9122], ["Hf", 0.9905, 0.6353, 0.6693], ["O", 0.4212, 0.296, 0.8569], ["O", 0.177, 0.8222, 0.5161], ["O", 0.5603, 0.7881, 0.7511]]}, "structure_after_r2scan": {"lattice_angstrom": [[10.9, 0.0, 0.0], [0.0, 10.9, 0.0], [0.0, 0.0, 29.731]], "sites_fractional": [["Ga", 0.9739, 0.9918, 0.459], ["Ga", 0.2702, 0.2397, 0.454], ["Ga", 0.0152, 0.4936, 0.4581], ["Ga", 0.2533, 0.7737, 0.4587], ["Ga", 0.4982, 0.9818, 0.4536], ["Ga", 0.7863, 0.2848, 0.461], ["Ga", 0.4607, 0.4874, 0.4586], ["Ga", 0.7901, 0.7265, 0.4786], ["P", 0.1239, 0.3577, 0.4123], ["P", 0.386, 0.1176, 0.4068], ["P", 0.1124, 0.878, 0.4122], ["P", 0.364, 0.6315, 0.4126], ["P", 0.6234, 0.3816, 0.42], ["P", 0.8691, 0.1309, 0.4113], ["P", 0.6352, 0.8528, 0.4176], ["P", 0.8836, 0.6237, 0.4158], ["Ga", 0.9973, 0.2456, 0.365], ["Ga", 0.2465, 0.9983, 0.366], ["Ga", 0.9972, 0.7481, 0.3664], ["Ga", 0.2447, 0.4964, 0.3678], ["Ga", 0.5072, 0.2547, 0.367], ["Ga", 0.7422, 0.9932, 0.3692], ["Ga", 0.5013, 0.7511, 0.3681], ["Ga", 0.75, 0.5033, 0.3698], ["P", 0.125, 0.125, 0.3208], ["P", 0.375, 0.375, 0.3208], ["P", 0.125, 0.625, 0.3208], ["P", 0.375, 0.875, 0.3208], ["P", 0.625, 0.125, 0.3208], ["P", 0.875, 0.375, 0.3208], ["P", 0.625, 0.625, 0.3208], ["P", 0.875, 0.875, 0.3208], ["Ga", 0.0, 0.0, 0.275], ["Ga", 0.25, 0.25, 0.275], ["Ga", 0.0, 0.5, 0.275], ["Ga", 0.25, 0.75, 0.275], ["Ga", 0.5, 0.0, 0.275], ["Ga", 0.75, 0.25, 0.275], ["Ga", 0.5, 0.5, 0.275], ["Ga", 0.75, 0.75, 0.275], ["P", 0.125, 0.375, 0.2291], ["P", 0.375, 0.125, 0.2291], ["P", 0.125, 0.875, 0.2291], ["P", 0.375, 0.625, 0.2291], ["P", 0.625, 0.375, 0.2291], ["P", 0.875, 0.125, 0.2291], ["P", 0.625, 0.875, 0.2291], ["P", 0.875, 0.625, 0.2291], ["Ga", 0.0, 0.25, 0.1833], ["Ga", 0.25, 0.0, 0.1833], ["Ga", 0.0, 0.75, 0.1833], ["Ga", 0.25, 0.5, 0.1833], ["Ga", 0.5, 0.25, 0.1833], ["Ga", 0.75, 0.0, 0.1833], ["Ga", 0.5, 0.75, 0.1833], ["Ga", 0.75, 0.5, 0.1833], ["P", 0.125, 0.125, 0.1375], ["P", 0.375, 0.375, 0.1375], ["P", 0.125, 0.625, 0.1375], ["P", 0.375, 0.875, 0.1375], ["P", 0.625, 0.125, 0.1375], ["P", 0.875, 0.375, 0.1375], ["P", 0.625, 0.625, 0.1375], ["P", 0.875, 0.875, 0.1375], ["Ga", 0.0017, 0.9968, 0.0911], ["Ga", 0.2445, 0.2527, 0.0896], ["Ga", 0.0025, 0.4921, 0.0895], ["Ga", 0.2526, 0.7514, 0.0919], ["Ga", 0.4961, 0.0019, 0.0921], ["Ga", 0.7519, 0.2521, 0.0904], ["Ga", 0.4995, 0.5009, 0.0938], ["Ga", 0.7555, 0.7486, 0.0918], ["P", 0.1111, 0.3574, 0.038], ["P", 0.3719, 0.1276, 0.0433], ["P", 0.1291, 0.8732, 0.0443], ["P", 0.3789, 0.6248, 0.0466], ["P", 0.6275, 0.3879, 0.0475], ["P", 0.8748, 0.1168, 0.0438], ["P", 0.6242, 0.8753, 0.0486], ["P", 0.8821, 0.6241, 0.0449], ["Ga", 0.9895, 0.1937, 0.9828], ["Ga", 0.2371, 0.0108, 0.9982], ["Ga", 0.0239, 0.7294, 0.9991], ["Ga", 0.2407, 0.5028, 0.0062], ["Ga", 0.5134, 0.2493, 0.0049], ["Ga", 0.7227, 0.0156, 0.0014], ["Ga", 0.527, 0.7298, 0.0036], ["Ga", 0.7478, 0.516, 0.9978], ["O", 0.8511, 0.0896, 0.8239], ["O", 0.801, 0.8297, 0.7736], ["O", 0.3447, 0.9883, 0.861], ["Hf", 0.2304, 0.3094, 0.8264], ["Sc", 0.2504, 0.4668, 0.5302], ["Hf", 0.5185, 0.9549, 0.7224], ["Hf", 0.6481, 0.8066, 0.8071], ["O", 0.3385, 0.947, 0.7191], ["O", 0.4039, 0.3933, 0.7227], ["O", 0.9137, 0.6762, 0.522], ["Sc", 0.9529, 0.9489, 0.7961], ["Hf", 0.7663, 0.522, 0.8483], ["O", 0.22, 0.61, 0.5783], ["Hf", 0.956, 0.3758, 0.7463], ["O", 0.3392, 0.8319, 0.6294], ["O", 0.2513, 0.4397, 0.8763], ["O", 0.2899, 0.1852, 0.6827], ["Hf", 0.746, 0.0196, 0.534], ["Hf", 0.5821, 0.3432, 0.7256], ["O", 0.906, 0.0413, 0.567], ["O", 0.8617, 0.0276, 0.7418], ["O", 0.088, 0.2732, 0.7792], ["O", 0.1129, 0.9804, 0.762], ["O", 0.3239, 0.4745, 0.9536], ["O", 0.797, 0.8635, 0.866], ["Hf", 0.5496, 0.5808, 0.5602], ["O", 0.5724, 0.2382, 0.7835], ["O", 0.8795, 0.1785, 0.9339], ["O", 0.5617, 0.8212, 0.8688], ["O", 0.1389, 0.6175, 0.9746], ["O", 0.7783, 0.2217, 0.6499], ["O", 0.6377, 0.5117, 0.7209], ["Hf", 0.3701, 0.3411, 0.6516], ["O", 0.8704, 0.3398, 0.5793], ["Hf", 0.8311, 0.8626, 0.7069], ["Hf", 0.015, 0.9843, 0.6188], ["O", 0.1609, 0.1893, 0.8697], ["O", 0.6633, 0.6253, 0.8146], ["O", 0.4954, 0.0128, 0.6511], ["O", 0.0459, 0.1874, 0.6076], ["O", 0.9994, 0.7957, 0.707], ["O", 0.1238, 0.5687, 0.4977], ["Hf", 0.5093, 0.8576, 0.5969], ["Hf", 0.9759, 0.7701, 0.8836], ["O", 0.7463, 0.9425, 0.9452], ["Hf", 0.939, 0.2941, 0.6446], ["O", 0.1209, 0.0986, 0.962], ["O", 0.8346, 0.9044, 0.4888], ["O", 0.9156, 0.4491, 0.6797], ["Hf", 0.685, 0.7831, 0.9197], ["Sc", 0.6714, 0.3266, 0.6022], ["Hf", 0.2664, 0.5393, 0.727], ["O", 0.7866, 0.3, 0.7502], ["O", 0.5153, 0.7561, 0.545], ["O", 0.0778, 0.0753, 0.4999], ["O", 0.5094, 0.8157, 0.9503], ["O", 0.0528, 0.542, 0.7339], ["O", 0.6983, 0.6035, 0.5135], ["O", 0.9577, 0.7913, 0.9484], ["O", 0.7028, 0.5086, 0.5937], ["Hf", 0.844, 0.5176, 0.551], ["Sc", 0.454, 0.1328, 0.8218], ["O", 0.1768, 0.682, 0.6758], ["O", 0.3652, 0.2091, 0.602], ["Hf", 0.4327, 0.4302, 0.8992], ["O", 0.6436, 0.1566, 0.9813], ["O", 0.3922, 0.6345, 0.8935], ["O", 0.0609, 0.6002, 0.8703], ["Hf", 0.1802, 0.0303, 0.8961], ["O", 0.2123, 0.706, 0.7638], ["Hf", 0.2458, 0.9904, 0.5243], ["O", 0.7987, 0.4061, 0.9562], ["Hf", 0.1815, 0.8415, 0.7182], ["Hf", 0.6851, 0.0585, 0.6441], ["Hf", 0.7334, 0.1326, 0.7727], ["O", 0.406, 0.9967, 0.5672], ["O", 0.8109, 0.6479, 0.8921], ["O", 0.1271, 0.3292, 0.5332], ["O", 0.5554, 0.3447, 0.5482], ["O", 0.5822, 0.9943, 0.7892], ["O", 0.6578, 0.6485, 0.9719], ["Hf", 0.3105, 0.0397, 0.6357], ["Hf", 0.6913, 0.2793, 0.9285], ["O", 0.415, 0.4869, 0.6067], ["O", 0.1973, 0.785, 0.8958], ["O", 0.1421, 0.998, 0.6727], ["O", 0.8139, 0.1822, 0.5095], ["O", 0.3037, 0.9568, 0.945], ["O", 0.9148, 0.4865, 0.8053], ["Hf", 0.1695, 0.1418, 0.7336], ["O", 0.3213, 0.1528, 0.5064], ["O", 0.3584, 0.9035, 0.4763], ["O", 0.6379, 0.1449, 0.5842], ["O", 0.5356, 0.6832, 0.6274], ["O", 0.5786, 0.0649, 0.5011], ["O", 0.0061, 0.7731, 0.814], ["O", 0.3059, 0.1745, 0.7834], ["O", 0.0141, 0.9634, 0.8753], ["Hf", 0.0762, 0.6088, 0.7997], ["O", 0.3415, 0.3765, 0.4759], ["O", 0.1809, 0.0028, 0.5862], ["O", 0.0244, 0.8062, 0.6076], ["O", 0.682, 0.925, 0.5895], ["O", 0.5558, 0.3146, 0.6588], ["O", 0.8561, 0.9829, 0.6553], ["O", 0.409, 0.6332, 0.6985], ["Hf", 0.9903, 0.2164, 0.5423], ["O", 0.2336, 0.4618, 0.6657], ["Hf", 0.3865, 0.8336, 0.8994], ["Hf", 0.0735, 0.7005, 0.5552], ["Hf", 0.4761, 0.1801, 0.5461], ["O", 0.4226, 0.5525, 0.5142], ["O", 0.6336, 0.1058, 0.7116], ["Hf", 0.5987, 0.6683, 0.6932], ["O", 0.0258, 0.2385, 0.7015], ["O", 0.8031, 0.684, 0.6812], ["O", 0.5109, 0.32, 0.9467], ["O", 0.6495, 0.8695, 0.6822], ["O", 0.6777, 0.147, 0.8816], ["O", 0.2213, 0.4795, 0.7913], ["O", 0.9695, 0.5723, 0.6], ["O", 0.6361, 0.4216, 0.8808], ["Hf", 0.3247, 0.6428, 0.6336], ["Hf", 0.8267, 0.0453, 0.8897], ["O", 0.8909, 0.4062, 0.4915], ["Hf", 0.2133, 0.5969, 0.9106], ["Hf", 0.9789, 0.6254, 0.668], ["O", 0.4095, 0.2866, 0.8551], ["O", 0.1696, 0.8162, 0.5145], ["O", 0.5518, 0.7788, 0.7494]]}, "definitions": "The barrier for holes is the channel's valence edge less the insulator's, and that for electrons is the insulator's conduction edge less the channel's. By our own rule, the glass's valence edge passes over one filled level for every 20 anions, which in oxides usually puts it 0.2 to 0.7 eV under the highest, and with nitrogen can put it further. Its conduction edge passes over up to as many empty levels that are spread over fewer than ten atoms.", "run_times": ["r²SCAN and HSE06 on the channel's crystal in our DFT code (8 atoms): 15 s on 16 vCPUs (AMD EPYC).", "melt, quench and vibrations of the glass with PET-MAD, 6 runs (106 atoms): 2,211 to 2,326 s each on 4 vCPUs (AMD EPYC).", "r²SCAN relaxation of the glass in our DFT code, 6 runs (106 atoms): 157 to 809 s each on 16 vCPUs (AMD EPYC, Intel Xeon).", "levels of the glass in our DFT code, once with HSE06 and twice with dielectric-dependent PBE0, 6 runs (106 atoms): 526 to 819 s each on 16 vCPUs (AMD EPYC, Intel Xeon).", "melt and quench of the insulator on the channel with PET-MAD, 10 runs (218 atoms): 744 to 1,340 s each on 16 vCPUs (AMD EPYC, Intel Xeon).", "r²SCAN relaxation of the stack in our DFT code, 10 runs (218 atoms): 202 to 871 s each on 16 vCPUs (AMD EPYC, Intel Xeon)."]}